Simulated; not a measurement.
{"formula": "C28H28CuN14", "space_group": "P-1", "property": "magnetic ground state among collinear orders", "method": {"name": "r²SCAN+rVV10", "program": "dft", "known_error": "On insulators without a U in our tests, it told rightly whether a magnet has a net moment or is an antiferromagnet in 124 of 135, missed measured ordered moments by 0.4 μB on average, and gave an order to 9 of 22 that really have none. Its competing phases and elements may have used one too. Put on one zero, their energies agreed within 0.13 meV per atom in nine of ten, but about one magnetic run in fifty ended in another state."}, "notes": ["The moments are spins alone, and a site's is that within a sphere whose radius is about 0.4 of its atom's shortest bond.", "A label such as N2 counts that element's sites, in the structure's order.", "r²SCAN makes azides too stable beside N₂. So an azide can seem stable though the real one would release energy by giving off N₂.", "Without a U, the gap in r²SCAN+rVV10 of a compound with moments on an open d shell can be several times too narrow."], "caution": "Some of these results are doubtful; see the notes after them.", "structure": {"cell": {"a": 8.204, "b": 9.253, "c": 9.377, "alpha": 74.41, "beta": 89.72, "gamma": 74.95}, "sites": [["Cu", "1a", 0, 0, 0], ["C", "2i", 0.1152, 0.0582, 0.2814], ["C", "2i", 0.1308, 0.357, 0.4383], ["C", "2i", 0.1783, 0.8132, 0.2922], ["C", "2i", 0.1988, 0.9789, 0.417], ["C", "2i", 0.2125, 0.3904, 0.3082], ["C", "2i", 0.224, 0.3007, 0.5744], ["C", "2i", 0.2728, 0.7633, 0.9104], ["C", "2i", 0.3315, 0.6952, 0.5431], ["C", "2i", 0.3517, 0.9722, 0.897], ["C", "2i", 0.3871, 0.3699, 0.3123], ["C", "2i", 0.3982, 0.281, 0.5795], ["C", "2i", 0.4686, 0.4031, 0.1675], ["C", "2i", 0.4811, 0.3164, 0.4497], ["C", "2i", 0.4825, 0.8718, 0.8531], ["N", "2i", 0.0468, 0.2634, 0.936], ["N", "2i", 0.1044, 0.9533, 0.205], ["N", "2i", 0.1245, 0.357, 0.9065], ["N", "2i", 0.2003, 0.4516, 0.8741], ["N", "2i", 0.2225, 0.9031, 0.9325], ["N", "2i", 0.2368, 0.8238, 0.4222], ["N", "2i", 0.4301, 0.7404, 0.8618], ["H", "2i", 0.0052, 0.6253, 0.568], ["H", "2i", 0.064, 0.1815, 0.2328], ["H", "2i", 0.1407, 0.4322, 0.2015], ["H", "2i", 0.1616, 0.2723, 0.6765], ["H", "2i", 0.1885, 0.7046, 0.2659], ["H", "2i", 0.2007, 0.6783, 0.927], ["H", "2i", 0.2339, 0.0174, 0.5083], ["H", "2i", 0.2755, 0.7081, 0.646], ["H", "2i", 0.3111, 0.5883, 0.5269], ["H", "2i", 0.3416, 0.0875, 0.9068], ["H", "2i", 0.3695, 0.4585, 0.0777], ["H", "2i", 0.3945, 0.1188, 0.1823], ["H", "2i", 0.447, 0.5222, 0.8363], ["H", "2i", 0.47, 0.2389, 0.6863]], "relaxed_in": "r²SCAN+rVV10", "starting_structure": "a measured one from the Crystallography Open Database"}, "values": {"magnetic_order": "ferromagnetic", "kind_of_order_is_decided_in_this_method": false, "net_moment_μB_per_formula_unit": 1.0, "magnetisation_T": 0.018, "site_moments_μB": {"Cu": 0.68, "N2": 0.05, "N5": 0.05}}, "ground_state": {"method": "r²SCAN+rVV10", "program": "dft", "energy_above_hull_meV_per_atom": 245}, "notes_on_the_results": {"notes": ["The crystal's relaxation began in space group P1 with 71 atoms in the primitive cell, and ended within 0.03 Å of the higher symmetry of space group P-1.", "The magnetic order is undecided, since the lowest states are too close to rank with confidence. One of them has opposed spins and no net moment, and the values are for another. The spins lie 8.2 Å or more apart and hardly couple, so they would be paramagnetic at all but the lowest temperatures.", "This is the lowest state found from nine collinear starts. With the two compared states relaxed and with the full k-points, the best other state, in which the share of Cu–Cu pairs that are opposed is all at 8.20 Å, none at 9.25 Å and none at 9.38 Å, lies within 0.1 meV per Cu of it."]}}